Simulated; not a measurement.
{"material": "amorphous Si₇₇Y₁₈B₅ oxynitride with 43% N", "nominal_atomic_percent": {"B": 1.96, "N": 26.15, "O": 34.66, "Si": 30.18, "Y": 7.05}, "how_its_cells_were_made": "The learned potential PET-MAD-S 1.6 cooled 6 melts of about 100 atoms (starting temperature 3700 to 4300 K) at 100 to 120 K/ps, with its pressure corrected to DFT's, to 45% of their starting temperature, and then to 300 K in a few ps. VASP, in r²SCAN+rVV10 without spin, then relaxed each glass's atoms and volume at 0 K. Springs kept the hot anions from pairing. So fast a quench leaves more disorder than a real glass has, and the composition may really crystallise or unmix.", "cell": "Number 3 of 6. One cell's values scatter about the glass's.", "atoms_in_the_cell": {"B": 2, "N": 27, "O": 35, "Si": 31, "Y": 7}, "structure": {"method": "A learned potential's quench, last relaxed in r²SCAN+rVV10 by our DFT code.", "cubic_cell_side_angstrom": 10.93, "positions_angstrom": {"B": [[9.93, 6.01, 0.84], [3.52, 7.23, 1.59]], "N": [[4.74, 0.63, 5.9], [6.72, 4.45, 4.12], [0.94, 7.85, 7.31], [9.09, 5.77, 10.53], [2.55, 2.98, 2.38], [4.15, 4.13, 9.78], [9.81, 1.71, 5.95], [5.3, 4.01, 1.61], [1.28, 9.09, 3.56], [1.88, 5.0, 7.03], [3.67, 2.75, 7.52], [7.25, 5.91, 1.72], [10.09, 7.31, 1.37], [7.86, 10.81, 6.68], [4.1, 9.05, 4.55], [5.88, 0.85, 8.38], [6.2, 3.06, 6.46], [8.73, 0.79, 3.82], [2.32, 9.56, 9.53], [5.38, 9.29, 7.17], [10.51, 4.91, 1.55], [9.94, 3.42, 3.8], [6.54, 10.89, 0.06], [3.4, 7.57, 8.34], [0.65, 1.08, 3.5], [1.45, 3.29, 9.24], [6.96, 7.81, 0.19]], "O": [[2.11, 2.87, 5.14], [10.19, 4.69, 8.11], [4.88, 2.58, 3.95], [10.27, 10.09, 2.05], [7.98, 3.39, 1.9], [6.02, 6.84, 8.19], [2.74, 9.82, 6.76], [2.8, 7.15, 2.75], [3.13, 0.75, 3.83], [6.42, 8.43, 2.95], [6.48, 5.11, 10.18], [0.42, 0.74, 10.01], [9.13, 6.82, 3.89], [4.17, 4.54, 5.6], [6.22, 2.57, 10.47], [0.7, 5.98, 9.46], [9.53, 7.43, 8.53], [1.66, 10.78, 1.15], [10.5, 9.96, 7.99], [4.84, 8.75, 9.91], [8.32, 5.84, 6.29], [4.68, 1.42, 1.72], [3.14, 1.63, 10.22], [7.31, 9.42, 8.89], [8.38, 1.38, 9.6], [10.06, 2.2, 1.31], [4.8, 6.83, 1.58], [5.77, 10.88, 3.56], [2.31, 7.04, 5.13], [0.14, 9.06, 10.68], [2.85, 7.43, 0.39], [10.85, 6.15, 5.55], [4.25, 9.43, 1.87], [9.43, 8.32, 6.12], [8.7, 9.68, 0.32]], "Si": [[10.0, 6.02, 9.15], [9.25, 6.84, 5.47], [9.64, 3.59, 2.14], [5.55, 3.76, 5.03], [4.67, 0.94, 4.24], [5.13, 9.41, 3.2], [3.27, 8.17, 9.97], [10.16, 1.79, 4.21], [5.08, 8.09, 8.32], [4.22, 2.84, 2.22], [2.63, 8.24, 4.02], [6.79, 1.22, 9.82], [4.22, 9.9, 6.08], [2.86, 3.74, 6.3], [0.84, 10.43, 2.71], [10.0, 8.88, 0.93], [6.65, 10.33, 7.68], [6.33, 7.34, 1.74], [10.27, 8.47, 7.5], [1.11, 10.32, 10.51], [7.24, 9.38, 10.52], [7.51, 6.16, 0.03], [1.32, 6.51, 6.3], [6.8, 4.45, 2.44], [2.21, 8.8, 7.9], [3.11, 2.9, 9.2], [5.16, 1.8, 7.11], [8.59, 0.59, 5.47], [0.92, 4.65, 8.47], [2.07, 2.02, 3.71], [5.45, 3.95, 10.82]], "Y": [[8.52, 3.89, 5.55], [1.17, 2.42, 0.46], [8.42, 0.73, 1.56], [0.18, 6.5, 3.14], [5.29, 4.91, 8.01], [4.25, 10.91, 0.26], [9.97, 1.02, 8.22]]}}, "density": {"method": "The volume that VASP's r²SCAN+rVV10 gave after the learned potential's quench.", "known_error": "It was 4% from the measured density (root mean square) in 45 oxide glasses and dense films.", "g_per_cm3": 3.12}, "thermal_conductivity": {"method": "Calculated by the harmonic theory of Allen and Feldman, in r²SCAN+rVV10 without spin, by our plane-wave PAW DFT code. That relaxed the cell's atoms again at its volume, to 0.003 eV/Å, and found its force constants by perturbation theory, at 500 eV and Γ. They were interpolated to 4×4×4 wavevectors, with the long-ranged forces of the Born charges. A mode's diffusivity sums its couplings to the others by the heat flux, and we gave that sum's delta function a Gaussian's standard deviation of 1.6 meV, which is four spacings of the lower half of the modes. The modes have Bose–Einstein statistics, and the structure is frozen at every temperature. Anharmonicity, the long free paths of sound waves, any electrons' heat and a film's interfaces are left out.", "known_error": "It usually reads low, and it failed its check on films. For about 55 bulk oxide glasses at room temperature, it gave a median 0.8 of the measured value, and 0.65 to 1.1 for eight in ten. About a quarter of those were measured as diffusivities, which we multiplied by our own heat capacities. For 19 oxide and nitride films the median was 0.8 too, but that range was 0.5 to 1.6, and it predicted the changes between one laboratory's films no better than assuming none. In–Zn and In–Ga–Zn oxides read 0.45 to 0.75, and no oxide of Hf or Zr could be checked. Other temperatures are nearly unchecked, and the cold values can be much lower still, as Si₃N₄'s was at 100 K.", "at_300_k_w_per_m_k": 0.859, "along_x_y_and_z_at_300_k_w_per_m_k": [0.804, 0.78, 0.991], "by_temperature_w_per_m_k": {"100 K": 0.38, "150 K": 0.553, "200 K": 0.684, "250 K": 0.783, "300 K": 0.859, "400 K": 0.963, "500 K": 1.03, "600 K": 1.07}}, "dielectric_response": {"method": "Perturbation theory in r²SCAN+rVV10 by our DFT code, on a shifted 2×2×2 mesh, with the ions' part from the harmonic modes at Γ. One soft mode can dominate that part in a cell.", "known_error": "These weren't themselves checked against measurements. In 356 oxide cells both constants were a median 2% above those of a method in VASP, whose static constant erred by about 25% against measured oxides. That one was 1.6 to 1.8 times too high for five of nine films with much La or Zr, and only 0.4 to 0.6 of the four highest measured constants, those of Nb₂O₅, SrTa₂O₆, LaLuO₃ and a bismuth borate.", "electronic_dielectric_constant": 3.24, "static_dielectric_constant": 9.28, "mean_born_charges_e": {"B": 2.34, "N": -2.25, "O": -1.92, "Si": 3.15, "Y": 3.63}}, "run_times": ["r²SCAN+rVV10 relaxation, perturbation theory with a field and Allen–Feldman sums in our DFT code (102 atoms): 461 s on 16 vCPUs (AMD EPYC)."]}